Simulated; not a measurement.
{"material": "amorphous Zr₀.₆Nd₀.₄O₁.₈ on GaN", "family": "amorphous insulators on GaN and silicon carbide", "design": {"channel": "GaN", "host": "Zr", "guest": "Nd", "share": 0.4, "nitrogen": 0}, "what": "one periodic stack of amorphous Zr₀.₆Nd₀.₄O₁.₈ and GaN(0001), with two interfaces", "formula": "Ga120Nd14Zr21H18N120O72", "method": "Quenched from the melt with the learned potential PET-MAD, and partly relaxed in r²SCAN (our DFT code) with the channel's inner planes held. The barriers use this stack's line-up, HSE06 edges for the channel, and dielectric-dependent PBE0 edges for the vibrating glass. The channel is two mirrored halves, whose backs are capped with hydrogen and face each other across a gap.", "check_against_measurements": {"summary": "Barriers for holes were compared with 18 photoemission values from three groups, mostly of simple oxides on GaN. A change of insulator within one group's values was 0.63 eV off, against 1.03 eV for predicting no change, but among the metal oxides alone it was hardly better than predicting no change. Barriers for electrons failed the same check (1.6 eV off, no better than no change), and oxynitrides, the interface's own dipole and the other properties are unchecked.", "properties": {"barrier for holes": {"bar": "missed, with an error in a change of 0.63 eV, where 0.5 was allowed and predicting no change gives 1.03", "least_change_taken_as_resolved": "0.65 eV"}}, "failed": {"barrier for electrons": "an error in a change of 1.63 eV, against a bar of 0.50 and 1.60 for predicting no change"}}, "known_limit": "Against 12 measured cases on GaN and SiC, ten of this method's conduction edges were within about 0.8 eV, as often high as low. MgO's was about 3 eV too low, and that of an oxide of Al and Ti 1.5 eV too high. So a change in the barrier for electrons between insulators was no better than predicting none. Where our DFT code holds a lanthanide's 4f shell in the core, it uses pslibrary's PAW files with an added f projector. That projector was set by agreement with VASP, so a repeat in VASP isn't wholly independent.", "caveats": ["The learned potential treated Nd as La. DFT has Nd with its 4f shell in the core, so the edges leave out any 4f levels.", "By our own rule, a cell is partly crystallised if its cations' strongest Bragg peak is over half a perfect crystal's. Glassy ones have 0.15 to 0.4 of it, and some lie between.", "The hybrid's gaps of these glasses can miss those of real films by about 2 eV either way. Silica's is 9.9 eV against a measured 8.9 (Afanas'ev and Stesmans, 2000), and MgO's barriers on GaN are 2.3 eV for holes and 0.1 for electrons, against a measured 1.2 and 2.8 (Supardan and colleagues, 2019)."], "against_photoemission": "This very pair wasn't compared. In the check's ZrO₂ on GaN, the insulator's conduction edge over the channel's valence edge is 0.32 eV below one group's measured value, and the barrier for holes is 0.75 eV above one group's measured value. This design may miss by another amount.", "quench_ps": 13.8, "partly_crystallised": false, "strongest_bragg_peak_of_the_cations": 0.406, "barriers_ev": {"electrons": 1.457, "holes": 0.963}, "r2scan_gap_at_one_k_point_ev": 2.411, "largest_force_left_ev_angstrom": 0.138, "structure_from_learned_potential": {"lattice_angstrom": [[9.567, 5.524, 0.0], [-9.567, 5.524, 0.0], [0.0, 0.0, 45.31]], "sites_fractional": [["Ga", 0.9986, 0.5, 0.6196], ["Ga", 0.1662, 0.8347, 0.6197], ["Ga", 0.9997, 0.9998, 0.6205], ["Ga", 0.1628, 0.3336, 0.6162], ["Ga", 0.3375, 0.6659, 0.619], ["Ga", 0.3342, 0.1686, 0.6192], ["Ga", 0.5005, 0.5013, 0.619], ["Ga", 0.6698, 0.8391, 0.6198], ["Ga", 0.501, 0.0024, 0.6208], ["Ga", 0.6667, 0.3347, 0.616], ["Ga", 0.8353, 0.6699, 0.6179], ["Ga", 0.8354, 0.1712, 0.6174], ["N", 0.1682, 0.6669, 0.6066], ["N", 0.3343, 0.9997, 0.6058], ["N", 0.1658, 0.1662, 0.6056], ["N", 0.3338, 0.4993, 0.6042], ["N", 0.5015, 0.8367, 0.6058], ["N", 0.5, 0.3361, 0.6043], ["N", 0.6674, 0.6704, 0.6057], ["N", 0.836, 0.0036, 0.6051], ["N", 0.6651, 0.1654, 0.6047], ["N", 0.8349, 0.503, 0.6043], ["N", 0.0017, 0.8349, 0.6046], ["N", 0.9982, 0.3367, 0.6035], ["Ga", 0.1668, 0.6667, 0.5626], ["Ga", 0.3338, 0.9997, 0.5624], ["Ga", 0.1663, 0.1658, 0.5621], ["Ga", 0.3339, 0.5003, 0.5614], ["Ga", 0.5004, 0.8342, 0.5623], ["Ga", 0.4994, 0.3338, 0.5615], ["Ga", 0.6667, 0.6673, 0.5622], ["Ga", 0.834, 0.0001, 0.562], ["Ga", 0.666, 0.1656, 0.5615], ["Ga", 0.8342, 0.5008, 0.5614], ["Ga", 0.0006, 0.8339, 0.5618], ["Ga", 0.9994, 0.334, 0.561], ["N", 0.0, 0.5, 0.5478], ["N", 0.1667, 0.8333, 0.5478], ["N", 0.0, 0.0, 0.5478], ["N", 0.1667, 0.3333, 0.5478], ["N", 0.3333, 0.6667, 0.5478], ["N", 0.3333, 0.1667, 0.5478], ["N", 0.5, 0.5, 0.5478], ["N", 0.6667, 0.8333, 0.5478], ["N", 0.5, 0.0, 0.5478], ["N", 0.6667, 0.3333, 0.5478], ["N", 0.8333, 0.6667, 0.5478], ["N", 0.8333, 0.1667, 0.5478], ["Ga", 0.0, 0.5, 0.5046], ["Ga", 0.1667, 0.8333, 0.5046], ["Ga", 0.0, 0.0, 0.5046], ["Ga", 0.1667, 0.3333, 0.5046], ["Ga", 0.3333, 0.6667, 0.5046], ["Ga", 0.3333, 0.1667, 0.5046], ["Ga", 0.5, 0.5, 0.5046], ["Ga", 0.6667, 0.8333, 0.5046], ["Ga", 0.5, 0.0, 0.5046], ["Ga", 0.6667, 0.3333, 0.5046], ["Ga", 0.8333, 0.6667, 0.5046], ["Ga", 0.8333, 0.1667, 0.5046], ["N", 0.1667, 0.6667, 0.4905], ["N", 0.3333, 1.0, 0.4905], ["N", 0.1667, 0.1667, 0.4905], ["N", 0.3333, 0.5, 0.4905], ["N", 0.5, 0.8333, 0.4905], ["N", 0.5, 0.3333, 0.4905], ["N", 0.6667, 0.6667, 0.4905], ["N", 0.8333, 1.0, 0.4905], ["N", 0.6667, 0.1667, 0.4905], ["N", 0.8333, 0.5, 0.4905], ["N", 0.0, 0.8333, 0.4905], ["N", 1.0, 0.3333, 0.4905], ["Ga", 0.1667, 0.6667, 0.4473], ["Ga", 0.3333, 1.0, 0.4473], ["Ga", 0.1667, 0.1667, 0.4473], ["Ga", 0.3333, 0.5, 0.4473], ["Ga", 0.5, 0.8333, 0.4473], ["Ga", 0.5, 0.3333, 0.4473], ["Ga", 0.6667, 0.6667, 0.4473], ["Ga", 0.8333, 1.0, 0.4473], ["Ga", 0.6667, 0.1667, 0.4473], ["Ga", 0.8333, 0.5, 0.4473], ["Ga", 0.0, 0.8333, 0.4473], ["Ga", 1.0, 0.3333, 0.4473], ["N", 0.0, 0.5, 0.4331], ["N", 0.1667, 0.8333, 0.4331], ["N", 0.0, 0.0, 0.4331], ["N", 0.1667, 0.3333, 0.4331], ["N", 0.3333, 0.6667, 0.4331], ["N", 0.3333, 0.1667, 0.4331], ["N", 0.5, 0.5, 0.4331], ["N", 0.6667, 0.8333, 0.4331], ["N", 0.5, 0.0, 0.4331], ["N", 0.6667, 0.3333, 0.4331], ["N", 0.8333, 0.6667, 0.4331], ["N", 0.8333, 0.1667, 0.4331], ["Ga", 0.0, 0.5, 0.39], ["Ga", 0.1667, 0.8333, 0.39], ["Ga", 0.0, 0.0, 0.39], ["Ga", 0.1667, 0.3333, 0.39], ["Ga", 0.3333, 0.6667, 0.39], ["Ga", 0.3333, 0.1667, 0.39], ["Ga", 0.5, 0.5, 0.39], ["Ga", 0.6667, 0.8333, 0.39], ["Ga", 0.5, 0.0, 0.39], ["Ga", 0.6667, 0.3333, 0.39], ["Ga", 0.8333, 0.6667, 0.39], ["Ga", 0.8333, 0.1667, 0.39], ["N", 0.1667, 0.6667, 0.3758], ["N", 0.3333, 1.0, 0.3758], ["N", 0.1667, 0.1667, 0.3758], ["N", 0.3333, 0.5, 0.3758], ["N", 0.5, 0.8333, 0.3758], ["N", 0.5, 0.3333, 0.3758], ["N", 0.6667, 0.6667, 0.3758], ["N", 0.8333, 1.0, 0.3758], ["N", 0.6667, 0.1667, 0.3758], ["N", 0.8333, 0.5, 0.3758], ["N", 0.0, 0.8333, 0.3758], ["N", 1.0, 0.3333, 0.3758], ["H", 0.3333, 1.0, 0.3533], ["H", 0.1667, 0.1667, 0.3533], ["H", 0.3333, 0.5, 0.3533], ["H", 0.5, 0.8333, 0.3533], ["H", 0.6667, 0.6667, 0.3533], ["H", 0.6667, 0.1667, 0.3533], ["H", 0.8333, 0.5, 0.3533], ["H", 0.0, 0.8333, 0.3533], ["H", 1.0, 0.3333, 0.3533], ["Ga", 0.9947, 0.4957, 0.0027], ["Ga", 0.1645, 0.8327, 0.0111], ["Ga", 0.0008, 0.0028, 0.9999], ["Ga", 0.1702, 0.3327, 0.001], ["Ga", 0.3284, 0.6656, 0.0002], ["Ga", 0.3288, 0.1527, 0.9996], ["Ga", 0.4966, 0.4925, 0.9961], ["Ga", 0.6702, 0.8286, 0.9977], ["Ga", 0.501, 0.996, 0.9998], ["Ga", 0.6644, 0.3299, 0.9985], ["Ga", 0.833, 0.662, 0.0015], ["Ga", 0.8292, 0.164, 0.9991], ["N", 0.162, 0.6631, 0.0159], ["N", 0.3364, 0.9943, 0.0167], ["N", 0.1678, 0.1647, 0.0143], ["N", 0.3346, 0.501, 0.0136], ["N", 0.503, 0.8293, 0.013], ["N", 0.4946, 0.3254, 0.0123], ["N", 0.6641, 0.6602, 0.0131], ["N", 0.831, 0.998, 0.0132], ["N", 0.6647, 0.1648, 0.0138], ["N", 0.8281, 0.4952, 0.0154], ["N", 0.9972, 0.8341, 0.0153], ["N", 0.9993, 0.3289, 0.0143], ["Ga", 0.1667, 0.664, 0.0591], ["Ga", 0.3367, 0.0024, 0.0592], ["Ga", 0.1671, 0.1666, 0.0573], ["Ga", 0.3345, 0.5001, 0.0568], ["Ga", 0.5013, 0.8331, 0.0566], ["Ga", 0.4998, 0.3332, 0.0561], ["Ga", 0.6649, 0.6655, 0.0565], ["Ga", 0.8322, 0.9997, 0.0567], ["Ga", 0.6669, 0.1671, 0.0569], ["Ga", 0.8318, 0.4988, 0.0579], ["Ga", 0.997, 0.8336, 0.0589], ["Ga", 0.9998, 0.3316, 0.0574], ["N", 0.0, 0.5, 0.0714], ["N", 0.1667, 0.8333, 0.0714], ["N", 0.0, 0.0, 0.0714], ["N", 0.1667, 0.3333, 0.0714], ["N", 0.3333, 0.6667, 0.0714], ["N", 0.3333, 0.1667, 0.0714], ["N", 0.5, 0.5, 0.0714], ["N", 0.6667, 0.8333, 0.0714], ["N", 0.5, 0.0, 0.0714], ["N", 0.6667, 0.3333, 0.0714], ["N", 0.8333, 0.6667, 0.0714], ["N", 0.8333, 0.1667, 0.0714], ["Ga", 0.0, 0.5, 0.1146], ["Ga", 0.1667, 0.8333, 0.1146], ["Ga", 0.0, 0.0, 0.1146], ["Ga", 0.1667, 0.3333, 0.1146], ["Ga", 0.3333, 0.6667, 0.1146], ["Ga", 0.3333, 0.1667, 0.1146], ["Ga", 0.5, 0.5, 0.1146], ["Ga", 0.6667, 0.8333, 0.1146], ["Ga", 0.5, 0.0, 0.1146], ["Ga", 0.6667, 0.3333, 0.1146], ["Ga", 0.8333, 0.6667, 0.1146], ["Ga", 0.8333, 0.1667, 0.1146], ["N", 0.1667, 0.6667, 0.1288], ["N", 0.3333, 1.0, 0.1288], ["N", 0.1667, 0.1667, 0.1288], ["N", 0.3333, 0.5, 0.1288], ["N", 0.5, 0.8333, 0.1288], ["N", 0.5, 0.3333, 0.1288], ["N", 0.6667, 0.6667, 0.1288], ["N", 0.8333, 1.0, 0.1288], ["N", 0.6667, 0.1667, 0.1288], ["N", 0.8333, 0.5, 0.1288], ["N", 0.0, 0.8333, 0.1288], ["N", 1.0, 0.3333, 0.1288], ["Ga", 0.1667, 0.6667, 0.172], ["Ga", 0.3333, 1.0, 0.172], ["Ga", 0.1667, 0.1667, 0.172], ["Ga", 0.3333, 0.5, 0.172], ["Ga", 0.5, 0.8333, 0.172], ["Ga", 0.5, 0.3333, 0.172], ["Ga", 0.6667, 0.6667, 0.172], ["Ga", 0.8333, 1.0, 0.172], ["Ga", 0.6667, 0.1667, 0.172], ["Ga", 0.8333, 0.5, 0.172], ["Ga", 0.0, 0.8333, 0.172], ["Ga", 1.0, 0.3333, 0.172], ["N", 0.0, 0.5, 0.1861], ["N", 0.1667, 0.8333, 0.1861], ["N", 0.0, 0.0, 0.1861], ["N", 0.1667, 0.3333, 0.1861], ["N", 0.3333, 0.6667, 0.1861], ["N", 0.3333, 0.1667, 0.1861], ["N", 0.5, 0.5, 0.1861], ["N", 0.6667, 0.8333, 0.1861], ["N", 0.5, 0.0, 0.1861], ["N", 0.6667, 0.3333, 0.1861], ["N", 0.8333, 0.6667, 0.1861], ["N", 0.8333, 0.1667, 0.1861], ["Ga", 0.0, 0.5, 0.2293], ["Ga", 0.1667, 0.8333, 0.2293], ["Ga", 0.0, 0.0, 0.2293], ["Ga", 0.1667, 0.3333, 0.2293], ["Ga", 0.3333, 0.6667, 0.2293], ["Ga", 0.3333, 0.1667, 0.2293], ["Ga", 0.5, 0.5, 0.2293], ["Ga", 0.6667, 0.8333, 0.2293], ["Ga", 0.5, 0.0, 0.2293], ["Ga", 0.6667, 0.3333, 0.2293], ["Ga", 0.8333, 0.6667, 0.2293], ["Ga", 0.8333, 0.1667, 0.2293], ["N", 0.1667, 0.6667, 0.2434], ["N", 0.3333, 1.0, 0.2434], ["N", 0.1667, 0.1667, 0.2434], ["N", 0.3333, 0.5, 0.2434], ["N", 0.5, 0.8333, 0.2434], ["N", 0.5, 0.3333, 0.2434], ["N", 0.6667, 0.6667, 0.2434], ["N", 0.8333, 1.0, 0.2434], ["N", 0.6667, 0.1667, 0.2434], ["N", 0.8333, 0.5, 0.2434], ["N", 0.0, 0.8333, 0.2434], ["N", 1.0, 0.3333, 0.2434], ["H", 0.3333, 1.0, 0.2659], ["H", 0.1667, 0.1667, 0.2659], ["H", 0.3333, 0.5, 0.2659], ["H", 0.5, 0.8333, 0.2659], ["H", 0.6667, 0.6667, 0.2659], ["H", 0.6667, 0.1667, 0.2659], ["H", 0.8333, 0.5, 0.2659], ["H", 0.0, 0.8333, 0.2659], ["H", 1.0, 0.3333, 0.2659], ["O", 0.3972, 0.8942, 0.7409], ["O", 0.4106, 0.1469, 0.9036], ["O", 0.6916, 0.8131, 0.9564], ["O", 0.7166, 0.3609, 0.8993], ["Nd", 0.3067, 0.7902, 0.6934], ["Nd", 0.6791, 0.4416, 0.8067], ["O", 0.9829, 0.4534, 0.9103], ["Nd", 0.1208, 0.7124, 0.8147], ["Zr", 0.9741, 0.7734, 0.8749], ["O", 0.4193, 0.8358, 0.9082], ["O", 0.652, 0.1578, 0.7122], ["Zr", 0.5077, 0.1966, 0.6854], ["O", 0.8257, 0.6432, 0.9059], ["O", 0.7518, 0.1203, 0.8775], ["O", 0.0156, 0.9112, 0.8415], ["O", 0.8427, 0.1851, 0.6586], ["O", 0.3045, 0.6842, 0.9607], ["O", 0.5109, 0.7825, 0.8368], ["Zr", 0.3592, 0.7553, 0.8672], ["O", 0.6805, 0.8622, 0.6605], ["Zr", 0.4657, 0.352, 0.7434], ["O", 0.9845, 0.4878, 0.9626], ["O", 0.4544, 0.4873, 0.8363], ["Zr", 0.0162, 0.8471, 0.6871], ["O", 0.5496, 0.2678, 0.8425], ["O", 0.1433, 0.3506, 0.6565], ["O", 0.3561, 0.657, 0.6596], ["O", 0.8666, 0.6714, 0.9611], ["O", 0.0478, 0.9807, 0.7223], ["Zr", 0.867, 0.8301, 0.9353], ["O", 0.8959, 0.4207, 0.716], ["Nd", 0.6041, 0.1278, 0.9198], ["O", 0.2709, 0.9478, 0.8051], ["O", 0.2581, 0.2463, 0.7549], ["Nd", 0.2058, 0.1608, 0.9273], ["O", 0.8545, 0.6656, 0.7129], ["O", 0.8334, 0.4616, 0.7696], ["O", 0.1984, 0.5521, 0.7056], ["O", 0.8449, 0.8872, 0.8928], ["O", 0.9711, 0.2816, 0.7624], ["Zr", 0.5466, 0.658, 0.8077], ["Zr", 0.8355, 0.4953, 0.9341], ["Zr", 0.8819, 0.8721, 0.804], ["O", 0.8391, 0.6657, 0.6595], ["O", 0.1262, 0.7928, 0.72], ["Zr", 0.994, 0.3325, 0.6885], ["O", 0.168, 0.3303, 0.9597], ["O", 0.9153, 0.5997, 0.8465], ["O", 0.8276, 0.1813, 0.9579], ["O", 0.6671, 0.0714, 0.7731], ["O", 0.3633, 0.5735, 0.8855], ["O", 0.0135, 0.1925, 0.9094], ["Nd", 0.6474, 0.676, 0.6937], ["O", 0.1941, 0.5806, 0.8456], ["O", 0.2781, 0.0702, 0.963], ["Zr", 0.0041, 0.3247, 0.9399], ["O", 0.7356, 0.6841, 0.8217], ["O", 0.1271, 0.6276, 0.7679], ["Zr", 0.982, 0.2243, 0.8055], ["O", 0.3868, 0.155, 0.7204], ["Zr", 0.3106, 0.4754, 0.6823], ["Nd", 0.4634, 0.6608, 0.9328], ["O", 0.5187, 0.017, 0.6637], ["Nd", 0.53, 0.3865, 0.8812], ["Zr", 0.0459, 0.1445, 0.7387], ["Nd", 0.2652, 0.8622, 0.9374], ["Zr", 0.7023, 0.0293, 0.6858], ["O", 0.4919, 0.5095, 0.6599], ["O", 0.0356, 0.2692, 0.8524], ["Nd", 0.2508, 0.9882, 0.7554], ["O", 0.4436, 0.9658, 0.8562], ["O", 0.5767, 0.2701, 0.7663], ["Nd", 0.2305, 0.4889, 0.757], ["O", 0.68, 0.3439, 0.9578], ["O", 0.6148, 0.4027, 0.7072], ["O", 0.6997, 0.8357, 0.7826], ["O", 0.3604, 0.174, 0.6586], ["O", 0.159, 0.8318, 0.661], ["O", 0.8321, 0.2767, 0.8164], ["O", 0.4824, 0.4891, 0.9559], ["Zr", 0.8086, 0.4887, 0.6837], ["O", 0.6161, 0.8576, 0.7159], ["Zr", 0.2573, 0.4235, 0.8511], ["Zr", 0.9707, 0.6349, 0.7475], ["O", 0.6713, 0.3366, 0.6569], ["Nd", 0.3034, 0.0588, 0.8515], ["Zr", 0.7523, 0.2607, 0.7511], ["O", 0.8819, 0.1361, 0.7118], ["Zr", 0.9007, 0.0744, 0.8738], ["O", 0.9915, 0.9711, 0.6603], ["O", 0.1745, 0.8015, 0.8698], ["O", 0.9694, 0.4801, 0.6607], ["O", 0.1481, 0.3125, 0.7113], ["O", 0.539, 0.4984, 0.7772], ["O", 0.0023, 0.0647, 0.782], ["Nd", 0.6297, 0.0464, 0.8274], ["O", 0.485, 0.9937, 0.9598], ["O", 0.2811, 0.2717, 0.8742], ["O", 0.1847, 0.3811, 0.8061], ["O", 0.9737, 0.7698, 0.779], ["Nd", 0.9022, 0.394, 0.8635], ["O", 0.8456, 0.025, 0.829], ["O", 0.4254, 0.6913, 0.7768], ["Zr", 0.5558, 0.8762, 0.7562], ["O", 0.433, 0.5081, 0.7196], ["O", 0.0753, 0.8965, 0.9134], ["O", 0.9923, 0.9964, 0.9594]]}, "structure_after_r2scan": {"lattice_angstrom": [[9.567, 5.524, 0.0], [-9.567, 5.524, 0.0], [0.0, 0.0, 45.31]], "sites_fractional": [["Ga", 0.9983, 0.4996, 0.6197], ["Ga", 0.1654, 0.8344, 0.62], ["Ga", 0.9995, 0.9996, 0.6208], ["Ga", 0.1638, 0.3351, 0.6175], ["Ga", 0.3356, 0.6672, 0.619], ["Ga", 0.3354, 0.1683, 0.6198], ["Ga", 0.4988, 0.5022, 0.6198], ["Ga", 0.669, 0.8375, 0.6201], ["Ga", 0.5008, 0.0018, 0.6213], ["Ga", 0.6669, 0.3355, 0.6167], ["Ga", 0.8345, 0.6696, 0.6185], ["Ga", 0.8341, 0.1691, 0.617], ["N", 0.1663, 0.6668, 0.6062], ["N", 0.3343, 0.9992, 0.6059], ["N", 0.1667, 0.1674, 0.6062], ["N", 0.3328, 0.5002, 0.6044], ["N", 0.5018, 0.837, 0.6058], ["N", 0.5002, 0.3373, 0.6048], ["N", 0.6668, 0.6695, 0.6057], ["N", 0.8355, 0.0021, 0.605], ["N", 0.6645, 0.1659, 0.6049], ["N", 0.8348, 0.5031, 0.6045], ["N", 0.001, 0.8348, 0.6049], ["N", 0.9983, 0.3357, 0.6039], ["Ga", 0.1665, 0.6668, 0.5626], ["Ga", 0.3338, 0.9996, 0.5626], ["Ga", 0.1665, 0.1662, 0.5626], ["Ga", 0.3337, 0.5002, 0.5618], ["Ga", 0.5006, 0.8344, 0.5625], ["Ga", 0.4995, 0.3341, 0.562], ["Ga", 0.6665, 0.6671, 0.5624], ["Ga", 0.8339, 0.9997, 0.5621], ["Ga", 0.6656, 0.1657, 0.5618], ["Ga", 0.8341, 0.5009, 0.5617], ["Ga", 0.0004, 0.8338, 0.5621], ["Ga", 0.9999, 0.3341, 0.5613], ["N", 0.0, 0.5, 0.5478], ["N", 0.1667, 0.8333, 0.5478], ["N", 0.0, 0.0, 0.5478], ["N", 0.1667, 0.3333, 0.5478], ["N", 0.3333, 0.6667, 0.5478], ["N", 0.3333, 0.1667, 0.5478], ["N", 0.5, 0.5, 0.5478], ["N", 0.6667, 0.8333, 0.5478], ["N", 0.5, 0.0, 0.5478], ["N", 0.6667, 0.3333, 0.5478], ["N", 0.8333, 0.6667, 0.5478], ["N", 0.8333, 0.1667, 0.5478], ["Ga", 0.0, 0.5, 0.5046], ["Ga", 0.1667, 0.8333, 0.5046], ["Ga", 0.0, 0.0, 0.5046], ["Ga", 0.1667, 0.3333, 0.5046], ["Ga", 0.3333, 0.6667, 0.5046], ["Ga", 0.3333, 0.1667, 0.5046], ["Ga", 0.5, 0.5, 0.5046], ["Ga", 0.6667, 0.8333, 0.5046], ["Ga", 0.5, 0.0, 0.5046], ["Ga", 0.6667, 0.3333, 0.5046], ["Ga", 0.8333, 0.6667, 0.5046], ["Ga", 0.8333, 0.1667, 0.5046], ["N", 0.1667, 0.6667, 0.4905], ["N", 0.3333, 1.0, 0.4905], ["N", 0.1667, 0.1667, 0.4905], ["N", 0.3333, 0.5, 0.4905], ["N", 0.5, 0.8333, 0.4905], ["N", 0.5, 0.3333, 0.4905], ["N", 0.6667, 0.6667, 0.4905], ["N", 0.8333, 1.0, 0.4905], ["N", 0.6667, 0.1667, 0.4905], ["N", 0.8333, 0.5, 0.4905], ["N", 0.0, 0.8333, 0.4905], ["N", 1.0, 0.3333, 0.4905], ["Ga", 0.1667, 0.6667, 0.4473], ["Ga", 0.3333, 1.0, 0.4473], ["Ga", 0.1667, 0.1667, 0.4473], ["Ga", 0.3333, 0.5, 0.4473], ["Ga", 0.5, 0.8333, 0.4473], ["Ga", 0.5, 0.3333, 0.4473], ["Ga", 0.6667, 0.6667, 0.4473], ["Ga", 0.8333, 1.0, 0.4473], ["Ga", 0.6667, 0.1667, 0.4473], ["Ga", 0.8333, 0.5, 0.4473], ["Ga", 0.0, 0.8333, 0.4473], ["Ga", 1.0, 0.3333, 0.4473], ["N", 0.0, 0.5, 0.4331], ["N", 0.1667, 0.8333, 0.4331], ["N", 0.0, 0.0, 0.4331], ["N", 0.1667, 0.3333, 0.4331], ["N", 0.3333, 0.6667, 0.4331], ["N", 0.3333, 0.1667, 0.4331], ["N", 0.5, 0.5, 0.4331], ["N", 0.6667, 0.8333, 0.4331], ["N", 0.5, 0.0, 0.4331], ["N", 0.6667, 0.3333, 0.4331], ["N", 0.8333, 0.6667, 0.4331], ["N", 0.8333, 0.1667, 0.4331], ["Ga", 0.0, 0.5, 0.39], ["Ga", 0.1667, 0.8333, 0.39], ["Ga", 0.0, 0.0, 0.39], ["Ga", 0.1667, 0.3333, 0.39], ["Ga", 0.3333, 0.6667, 0.39], ["Ga", 0.3333, 0.1667, 0.39], ["Ga", 0.5, 0.5, 0.39], ["Ga", 0.6667, 0.8333, 0.39], ["Ga", 0.5, 0.0, 0.39], ["Ga", 0.6667, 0.3333, 0.39], ["Ga", 0.8333, 0.6667, 0.39], ["Ga", 0.8333, 0.1667, 0.39], ["N", 0.1667, 0.6667, 0.3758], ["N", 0.3333, 1.0, 0.3758], ["N", 0.1667, 0.1667, 0.3758], ["N", 0.3333, 0.5, 0.3758], ["N", 0.5, 0.8333, 0.3758], ["N", 0.5, 0.3333, 0.3758], ["N", 0.6667, 0.6667, 0.3758], ["N", 0.8333, 1.0, 0.3758], ["N", 0.6667, 0.1667, 0.3758], ["N", 0.8333, 0.5, 0.3758], ["N", 0.0, 0.8333, 0.3758], ["N", 1.0, 0.3333, 0.3758], ["H", 0.3333, 1.0, 0.3533], ["H", 0.1667, 0.1667, 0.3533], ["H", 0.3333, 0.5, 0.3533], ["H", 0.5, 0.8333, 0.3533], ["H", 0.6667, 0.6667, 0.3533], ["H", 0.6667, 0.1667, 0.3533], ["H", 0.8333, 0.5, 0.3533], ["H", 0.0, 0.8333, 0.3533], ["H", 1.0, 0.3333, 0.3533], ["Ga", 0.9962, 0.4985, 0.002], ["Ga", 0.1669, 0.8366, 0.0089], ["Ga", 0.0022, 0.0049, 0.9994], ["Ga", 0.172, 0.3347, 0.0005], ["Ga", 0.3285, 0.6697, 0.9994], ["Ga", 0.3294, 0.1539, 0.9996], ["Ga", 0.4975, 0.4956, 0.9953], ["Ga", 0.6709, 0.8303, 0.9972], ["Ga", 0.5027, 0.9992, 0.9994], ["Ga", 0.6654, 0.3311, 0.9984], ["Ga", 0.8337, 0.6637, 0.0012], ["Ga", 0.83, 0.1655, 0.9987], ["N", 0.1625, 0.6659, 0.0155], ["N", 0.3384, 0.9964, 0.0168], ["N", 0.1685, 0.1666, 0.0144], ["N", 0.3355, 0.5045, 0.0132], ["N", 0.5042, 0.8318, 0.0127], ["N", 0.4957, 0.3281, 0.0119], ["N", 0.6651, 0.6623, 0.0129], ["N", 0.8319, 0.9996, 0.013], ["N", 0.667, 0.1672, 0.0139], ["N", 0.8295, 0.497, 0.0151], ["N", 0.9987, 0.8361, 0.0148], ["N", 0.0005, 0.3311, 0.0138], ["Ga", 0.1666, 0.6649, 0.0586], ["Ga", 0.3364, 0.0018, 0.0589], ["Ga", 0.167, 0.1668, 0.0571], ["Ga", 0.3346, 0.5008, 0.0563], ["Ga", 0.5014, 0.8335, 0.0562], ["Ga", 0.4997, 0.3335, 0.0558], ["Ga", 0.665, 0.6657, 0.0562], ["Ga", 0.8322, 0.9998, 0.0564], ["Ga", 0.6671, 0.1673, 0.0568], ["Ga", 0.832, 0.499, 0.0576], ["Ga", 0.9977, 0.8339, 0.0583], ["Ga", 0.9999, 0.3319, 0.057], ["N", 0.0, 0.5, 0.0714], ["N", 0.1667, 0.8333, 0.0714], ["N", 0.0, 0.0, 0.0714], ["N", 0.1667, 0.3333, 0.0714], ["N", 0.3333, 0.6667, 0.0714], ["N", 0.3333, 0.1667, 0.0714], ["N", 0.5, 0.5, 0.0714], ["N", 0.6667, 0.8333, 0.0714], ["N", 0.5, 0.0, 0.0714], ["N", 0.6667, 0.3333, 0.0714], ["N", 0.8333, 0.6667, 0.0714], ["N", 0.8333, 0.1667, 0.0714], ["Ga", 0.0, 0.5, 0.1146], ["Ga", 0.1667, 0.8333, 0.1146], ["Ga", 0.0, 0.0, 0.1146], ["Ga", 0.1667, 0.3333, 0.1146], ["Ga", 0.3333, 0.6667, 0.1146], ["Ga", 0.3333, 0.1667, 0.1146], ["Ga", 0.5, 0.5, 0.1146], ["Ga", 0.6667, 0.8333, 0.1146], ["Ga", 0.5, 0.0, 0.1146], ["Ga", 0.6667, 0.3333, 0.1146], ["Ga", 0.8333, 0.6667, 0.1146], ["Ga", 0.8333, 0.1667, 0.1146], ["N", 0.1667, 0.6667, 0.1288], ["N", 0.3333, 1.0, 0.1288], ["N", 0.1667, 0.1667, 0.1288], ["N", 0.3333, 0.5, 0.1288], ["N", 0.5, 0.8333, 0.1288], ["N", 0.5, 0.3333, 0.1288], ["N", 0.6667, 0.6667, 0.1288], ["N", 0.8333, 1.0, 0.1288], ["N", 0.6667, 0.1667, 0.1288], ["N", 0.8333, 0.5, 0.1288], ["N", 0.0, 0.8333, 0.1288], ["N", 1.0, 0.3333, 0.1288], ["Ga", 0.1667, 0.6667, 0.172], ["Ga", 0.3333, 1.0, 0.172], ["Ga", 0.1667, 0.1667, 0.172], ["Ga", 0.3333, 0.5, 0.172], ["Ga", 0.5, 0.8333, 0.172], ["Ga", 0.5, 0.3333, 0.172], ["Ga", 0.6667, 0.6667, 0.172], ["Ga", 0.8333, 1.0, 0.172], ["Ga", 0.6667, 0.1667, 0.172], ["Ga", 0.8333, 0.5, 0.172], ["Ga", 0.0, 0.8333, 0.172], ["Ga", 1.0, 0.3333, 0.172], ["N", 0.0, 0.5, 0.1861], ["N", 0.1667, 0.8333, 0.1861], ["N", 0.0, 0.0, 0.1861], ["N", 0.1667, 0.3333, 0.1861], ["N", 0.3333, 0.6667, 0.1861], ["N", 0.3333, 0.1667, 0.1861], ["N", 0.5, 0.5, 0.1861], ["N", 0.6667, 0.8333, 0.1861], ["N", 0.5, 0.0, 0.1861], ["N", 0.6667, 0.3333, 0.1861], ["N", 0.8333, 0.6667, 0.1861], ["N", 0.8333, 0.1667, 0.1861], ["Ga", 0.0, 0.5, 0.2293], ["Ga", 0.1667, 0.8333, 0.2293], ["Ga", 0.0, 0.0, 0.2293], ["Ga", 0.1667, 0.3333, 0.2293], ["Ga", 0.3333, 0.6667, 0.2293], ["Ga", 0.3333, 0.1667, 0.2293], ["Ga", 0.5, 0.5, 0.2293], ["Ga", 0.6667, 0.8333, 0.2293], ["Ga", 0.5, 0.0, 0.2293], ["Ga", 0.6667, 0.3333, 0.2293], ["Ga", 0.8333, 0.6667, 0.2293], ["Ga", 0.8333, 0.1667, 0.2293], ["N", 0.1667, 0.6667, 0.2434], ["N", 0.3333, 1.0, 0.2434], ["N", 0.1667, 0.1667, 0.2434], ["N", 0.3333, 0.5, 0.2434], ["N", 0.5, 0.8333, 0.2434], ["N", 0.5, 0.3333, 0.2434], ["N", 0.6667, 0.6667, 0.2434], ["N", 0.8333, 1.0, 0.2434], ["N", 0.6667, 0.1667, 0.2434], ["N", 0.8333, 0.5, 0.2434], ["N", 0.0, 0.8333, 0.2434], ["N", 1.0, 0.3333, 0.2434], ["H", 0.3333, 1.0, 0.2659], ["H", 0.1667, 0.1667, 0.2659], ["H", 0.3333, 0.5, 0.2659], ["H", 0.5, 0.8333, 0.2659], ["H", 0.6667, 0.6667, 0.2659], ["H", 0.6667, 0.1667, 0.2659], ["H", 0.8333, 0.5, 0.2659], ["H", 0.0, 0.8333, 0.2659], ["H", 1.0, 0.3333, 0.2659], ["O", 0.4041, 0.9051, 0.7402], ["O", 0.3954, 0.1135, 0.9052], ["O", 0.6901, 0.8146, 0.9558], ["O", 0.7033, 0.3667, 0.8999], ["Nd", 0.3132, 0.8064, 0.6932], ["Nd", 0.6713, 0.4393, 0.8053], ["O", 0.965, 0.4375, 0.909], ["Nd", 0.1302, 0.733, 0.817], ["Zr", 0.9879, 0.7807, 0.876], ["O", 0.4482, 0.8579, 0.9072], ["O", 0.6616, 0.1621, 0.7118], ["Zr", 0.5154, 0.2004, 0.6861], ["O", 0.8313, 0.6503, 0.9055], ["O", 0.7502, 0.1231, 0.8781], ["O", 0.0227, 0.8989, 0.8395], ["O", 0.839, 0.1758, 0.6581], ["O", 0.3061, 0.6973, 0.9601], ["O", 0.5426, 0.7885, 0.8409], ["Zr", 0.3828, 0.7731, 0.8666], ["O", 0.679, 0.8562, 0.6608], ["Zr", 0.4663, 0.3572, 0.7431], ["O", 0.9872, 0.4913, 0.9618], ["O", 0.4615, 0.4975, 0.8387], ["Zr", 0.02, 0.8529, 0.6882], ["O", 0.5597, 0.2889, 0.8446], ["O", 0.147, 0.357, 0.6577], ["O", 0.345, 0.664, 0.6593], ["O", 0.8635, 0.6715, 0.9609], ["O", 0.0612, 0.9929, 0.7221], ["Zr", 0.8676, 0.8318, 0.9349], ["O", 0.9027, 0.4224, 0.716], ["Nd", 0.612, 0.1384, 0.9205], ["O", 0.2725, 0.9654, 0.8046], ["O", 0.2588, 0.254, 0.7543], ["Nd", 0.2036, 0.1565, 0.9273], ["O", 0.8589, 0.6717, 0.7135], ["O", 0.837, 0.4688, 0.77], ["O", 0.2402, 0.5922, 0.7112], ["O", 0.8618, 0.8992, 0.8922], ["O", 0.9767, 0.2886, 0.7635], ["Zr", 0.552, 0.662, 0.8084], ["Zr", 0.8349, 0.4974, 0.9337], ["Zr", 0.8925, 0.8796, 0.8045], ["O", 0.8359, 0.6653, 0.66], ["O", 0.1311, 0.7981, 0.7205], ["Zr", 0.9841, 0.3223, 0.6874], ["O", 0.1698, 0.328, 0.9596], ["O", 0.9303, 0.6053, 0.8484], ["O", 0.8295, 0.1834, 0.9575], ["O", 0.6641, 0.076, 0.7725], ["O", 0.3652, 0.5774, 0.8876], ["O", 0.0247, 0.1982, 0.9103], ["Nd", 0.6495, 0.6707, 0.6937], ["O", 0.2321, 0.6099, 0.8418], ["O", 0.2706, 0.0648, 0.964], ["Zr", 0.0063, 0.3277, 0.94], ["O", 0.7432, 0.6799, 0.8162], ["O", 0.1301, 0.6324, 0.7714], ["Zr", 0.9914, 0.2341, 0.8066], ["O", 0.3933, 0.1624, 0.7207], ["Zr", 0.3103, 0.4926, 0.6845], ["Nd", 0.4614, 0.6714, 0.9335], ["O", 0.5196, 0.0137, 0.6643], ["Nd", 0.5267, 0.406, 0.8809], ["Zr", 0.0528, 0.1535, 0.7393], ["Nd", 0.2841, 0.8896, 0.933], ["Zr", 0.7022, 0.0218, 0.6866], ["O", 0.4874, 0.5175, 0.6603], ["O", 0.0357, 0.291, 0.8543], ["Nd", 0.2534, 0.9913, 0.7551], ["O", 0.4577, 0.9692, 0.8496], ["O", 0.581, 0.2779, 0.7659], ["Nd", 0.2321, 0.4977, 0.7586], ["O", 0.6826, 0.3438, 0.9578], ["O", 0.6215, 0.4101, 0.7071], ["O", 0.6988, 0.8602, 0.7884], ["O", 0.3672, 0.1715, 0.6589], ["O", 0.1574, 0.8317, 0.6612], ["O", 0.8295, 0.2704, 0.8161], ["O", 0.4841, 0.4974, 0.9553], ["Zr", 0.8137, 0.4933, 0.6847], ["O", 0.6227, 0.8529, 0.7168], ["Zr", 0.2579, 0.4353, 0.8524], ["Zr", 0.9807, 0.6437, 0.7493], ["O", 0.6765, 0.3405, 0.6574], ["Nd", 0.328, 0.0716, 0.8513], ["Zr", 0.7572, 0.2677, 0.7522], ["O", 0.8858, 0.1304, 0.711], ["Zr", 0.9073, 0.0893, 0.8759], ["O", 0.9919, 0.9725, 0.6605], ["O", 0.1947, 0.8186, 0.8709], ["O", 0.9699, 0.4778, 0.6606], ["O", 0.1441, 0.3337, 0.7129], ["O", 0.5304, 0.4961, 0.778], ["O", 0.001, 0.0692, 0.7813], ["Nd", 0.6527, 0.0283, 0.8244], ["O", 0.4939, 0.0085, 0.9599], ["O", 0.2876, 0.2743, 0.8756], ["O", 0.1935, 0.3836, 0.8075], ["O", 0.9892, 0.7868, 0.7782], ["Nd", 0.8665, 0.3807, 0.863], ["O", 0.8738, 0.0368, 0.8313], ["O", 0.4316, 0.696, 0.7774], ["Zr", 0.5556, 0.8788, 0.756], ["O", 0.4407, 0.5106, 0.7196], ["O", 0.0802, 0.8981, 0.9151], ["O", 0.9904, 0.9995, 0.959]]}, "definitions": "The barrier for holes is the channel's valence edge less the insulator's, and that for electrons is the insulator's conduction edge less the channel's. By our own rule, the glass's valence edge passes over one filled level for every 20 anions, which in oxides usually puts it 0.2 to 0.7 eV under the highest, and with nitrogen can put it further. Its conduction edge passes over up to as many empty levels that are spread over fewer than ten atoms.", "run_times": ["r²SCAN and HSE06 on the channel's crystal in our DFT code (4 atoms): 11 s on 16 vCPUs (Intel Xeon).", "melt, quench and vibrations of the glass with PET-MAD, 6 runs (98 atoms): 2,039 to 2,282 s each on 4 vCPUs (AMD EPYC).", "r²SCAN relaxation of the glass in our DFT code, 6 runs (98 atoms): 210 to 508 s each on 16 vCPUs (AMD EPYC, Intel Xeon).", "levels of the glass in our DFT code, once with HSE06 and twice with dielectric-dependent PBE0, 6 runs (98 atoms): 217 to 545 s each on 16 vCPUs (AMD EPYC, Intel Xeon).", "melt and quench of the insulator on the channel with PET-MAD, 10 runs (275 atoms): 1,244 to 3,643 s each on 16 vCPUs (AMD EPYC).", "r²SCAN relaxation of the stack in our DFT code, 10 runs (365 atoms): 394 to 946 s each on 16 vCPUs (AMD EPYC, Intel Xeon)."]}